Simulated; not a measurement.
{"material": "amorphous SiO₂/largely crystalline HfO₂ with an oxide layer of 75% Ba and 25% Lu", "family": "dipole layers between amorphous silica and largely crystalline hafnia", "design": {"dopant": "Ba", "codopant": "Lu", "share": 25}, "added_cations_1e14_per_cm2": {"Ba": 5.44, "Lu": 1.81}, "method": "Learned potentials made this structure. NEP89 quenched the two films, and PET-MAD relaxed them, and then, with every mass set to 25 u, melted the middle of the stack at 5000 K, held it at 3200 K for 4.5 ps, cooled it to 1400 K in 9 ps and then to 100 K, and relaxed it. r²SCAN at 500 eV (PAW, Γ point, dipole correction) then relaxed it for up to 12 steps, towards 0.12 eV/Å. Atoms tagged 0 stayed where the potentials put them, and those tagged 2 moved as one body. The undoped stacks' and crystalline oxides' values were calculated beforehand in the DFT code, with the same PAW files. A threshold shift is the vacuum step of a blank, which is the same stack with a layer of HfO₂, less this stack's.", "check_against_measurements": "This method missed its check: for six elements, differences between mean shifts were 0.32 V off, where 0.25 was allowed and predicting no change gives 0.44. That supports a large change's direction, and not its size. The other quantities are unchecked. No measured shift was compared for Ba. No measured shift was compared for Lu.", "limits": "There is no silicon channel, gate metal or fixed charge, and the layer was put at the interface by hand. The potentials have no explicit long-range electrostatics. PET-MAD's energies favour large dipoles more than r²SCAN's do, so it probably exaggerates differences between layers. The slab's free faces can set its gap. The melt's height is fixed by an assumed volume for each oxide, which the added thickness mostly repeats.", "note": "This is one small glass. Its step scatters from glass to glass by 0.6 to 1.2 V, depending on the layer, so only the mean of many is a prediction. A state's shares are as the DFT code divides it among the atoms, and another division would give other shares.", "zero_of_the_shifts": "The blank only adds HfO₂ to HfO₂, which should shift nothing, yet its vacuum step lies 0.26 ± 0.05 V from that of the stack with no layer, for an unknown cause. So the zero of these shifts is unsure by about that much, and those from the blank were mostly more negative than the measured ones.", "threshold_shift_of_all_cells_V": {"mean": -1.091, "standard_error": 0.083, "cells": 128, "mean_from_the_stack_with_no_layer": -0.827}, "r2SCAN": {"vacuum_step_hafnia_less_silica_eV": -1.331, "slab_gap_eV": 3.457, "highest_filled_state_shares": {"O": 0.86, "Si": 0.0, "Hf": 0.0, "Ba": 0.05, "Lu": 0.08}, "lowest_empty_state_shares": {"O": 0.39, "Si": 0.0, "Hf": 0.61, "Ba": 0.0, "Lu": 0.0}, "threshold_shift_V": -0.329, "largest_force_left_eV_per_angstrom": 0.113, "dopants": {"Ba": {"effective_coordination_number": 5.69, "oxygen_bond_angstrom": 2.726, "share_of_its_oxygens_on_Si": 0.64, "share_of_its_oxygens_on_Hf": 0.32}, "Lu": {"effective_coordination_number": 4.48, "oxygen_bond_angstrom": 2.139, "share_of_its_oxygens_on_Si": 0.11, "share_of_its_oxygens_on_Hf": 0.78}}, "Si_O_Si_bridges": 44, "oxygens_on_one_Si": 8, "O_O_bonds": 0}, "structure_from_the_learned_potentials": {"cell_angstrom": [10.5, 10.5, 29.0], "elements": "O O O O O O Si O O O O Si O Si O O O O O O Si Si O O O Si O O Si Si O O Si O O O Si Si O O O Si O Si O Si O O O O O Si Si Si O O Si Si O Si O Si O Si O O O Si O O O Si O Hf Hf O O Hf O Hf Hf O O Hf O O Hf O O O O O Hf Hf Hf O O O O O O Hf O Hf O O O Hf O Hf O Hf Hf Hf O O Hf O O O O O O Hf O O O O O O O O Hf O O O Hf Hf O O Hf Hf O O Ba O O Lu O O Ba Ba Ba O O O Lu Ba Ba O O", "tags": "01110010100100101010101110010100001011001011010001100111001001001101110112221122112222222111111122212222122211122111112121111222112112212122211111111111111111111", "positions_angstrom": [[5.513, 0.102, 5.435], [9.461, 0.864, 9.784], [0.426, 5.724, 12.888], [4.426, 7.848, 10.632], [1.048, 9.253, 6.199], [4.401, 6.578, 8.324], [4.37, 3.524, 9.564], [0.268, 1.223, 5.394], [6.625, 1.203, 12.246], [9.171, 1.807, 7.38], [7.974, 6.078, 5.266], [7.27, 2.401, 13.153], [6.774, 4.021, 6.244], [9.333, 6.546, 8.008], [9.757, 9.995, 12.219], [2.059, 8.61, 8.513], [8.09, 9.037, 10.358], [5.366, 3.629, 8.326], [6.654, 6.869, 9.798], [2.837, 3.448, 8.886], [5.289, 7.553, 9.268], [8.251, 4.642, 6.045], [4.495, 4.607, 10.767], [8.188, 6.88, 11.975], [6.532, 3.779, 12.526], [6.03, 10.327, 8.45], [4.247, 4.987, 6.282], [6.113, 0.08, 10.023], [10.263, 1.562, 8.533], [1.465, 8.626, 10.026], [8.074, 7.434, 7.453], [4.642, 2.486, 6.027], [9.298, 1.867, 5.76], [9.106, 3.44, 5.323], [10.478, 9.11, 9.752], [2.879, 0.58, 5.934], [5.44, 0.988, 11.165], [1.534, 5.966, 11.77], [4.71, 0.629, 7.909], [7.489, 8.835, 5.339], [1.953, 0.715, 13.356], [4.408, 0.924, 6.319], [9.204, 6.612, 9.606], [2.507, 0.58, 11.858], [7.22, 0.104, 7.396], [5.044, 4.525, 12.347], [5.75, 8.758, 8.212], [9.016, 5.047, 7.434], [2.831, 7.26, 6.378], [2.034, 1.881, 10.942], [2.142, 9.676, 11.076], [1.318, 0.357, 6.315], [1.547, 7.996, 7.105], [1.692, 3.183, 10.028], [4.058, 3.894, 13.427], [1.503, 4.508, 10.947], [7.268, 7.373, 6.02], [4.265, 6.544, 6.702], [4.145, 0.499, 11.987], [5.257, 3.793, 6.713], [1.049, 0.831, 7.852], [4.301, 7.323, 12.203], [5.643, 7.14, 6.059], [7.098, 10.354, 5.784], [4.882, 2.241, 10.366], [1.359, 7.129, 10.64], [0.276, 7.023, 7.388], [9.434, 9.953, 10.673], [5.392, 6.12, 12.536], [0.285, 2.959, 9.237], [8.124, 0.929, 5.122], [8.019, 7.429, 10.507], [3.823, 4.679, 18.233], [0.435, 1.935, 23.447], [0.435, 7.19, 23.445], [5.688, 3.088, 23.869], [2.177, 8.039, 16.446], [5.53, 3.364, 18.365], [9.189, 8.339, 23.87], [9.186, 9.775, 22.341], [0.472, 0.945, 19.727], [7.736, 7.747, 18.644], [2.18, 8.337, 23.871], [7.435, 7.191, 23.45], [7.435, 0.686, 21.861], [3.934, 0.685, 21.859], [2.185, 4.524, 22.348], [5.686, 8.339, 23.878], [9.186, 5.897, 23.819], [5.688, 4.761, 20.186], [2.211, 2.016, 19.826], [2.396, 7.188, 19.505], [5.852, 8.984, 18.304], [2.033, 8.721, 18.214], [7.481, 1.099, 19.821], [9.014, 9.618, 16.242], [7.439, 3.412, 22.054], [3.935, 5.937, 21.863], [0.438, 5.928, 21.866], [9.174, 2.205, 19.937], [0.437, 3.402, 22.056], [3.935, 7.188, 23.45], [5.682, 0.648, 23.815], [2.184, 9.773, 22.34], [9.152, 5.139, 20.01], [0.435, 8.652, 22.047], [2.188, 5.895, 23.82], [5.687, 4.528, 22.344], [7.515, 10.271, 18.325], [3.872, 0.751, 19.706], [6.436, 6.145, 15.366], [5.685, 9.776, 22.346], [9.189, 4.526, 22.348], [7.268, 6.056, 19.597], [3.964, 2.002, 18.044], [0.06, 7.617, 18.649], [2.166, 3.291, 18.096], [5.719, 9.959, 20.151], [2.183, 3.084, 23.877], [9.195, 3.701, 16.275], [3.936, 3.411, 22.059], [0.348, 2.227, 18.07], [2.175, 4.748, 20.273], [3.896, 5.91, 19.788], [3.891, 9.673, 18.311], [9.184, 0.645, 23.814], [3.936, 8.659, 22.061], [0.435, 0.678, 21.862], [5.352, 7.119, 19.059], [9.254, 10.062, 20.14], [7.434, 5.938, 21.866], [0.565, 10.137, 18.13], [9.264, 9.089, 18.194], [9.186, 3.087, 23.874], [5.683, 5.897, 23.818], [0.572, 4.747, 18.207], [7.436, 1.942, 23.443], [0.599, 6.014, 19.72], [7.434, 8.659, 22.059], [2.184, 0.643, 23.812], [3.934, 1.938, 23.444], [9.306, 3.557, 18.243], [2.143, 10.022, 20.227], [5.393, 3.552, 16.406], [0.711, 9.069, 14.164], [8.82, 2.718, 13.024], [2.291, 3.283, 16.158], [7.195, 4.33, 15.813], [6.912, 2.086, 14.712], [7.311, 4.786, 18.08], [9.013, 4.521, 11.263], [3.888, 5.844, 15.494], [6.978, 8.082, 14.033], [5.967, 9.725, 16.401], [5.661, 2.005, 19.941], [2.904, 6.477, 12.484], [7.507, 0.639, 16.343], [4.079, 1.711, 15.06], [0.499, 3.325, 14.36], [4.508, 8.403, 13.329], [7.414, 2.251, 17.953]]}, "structure_after_r2SCAN": {"cell_angstrom": [10.5, 10.5, 29.0], "elements": "O O O O O O Si O O O O Si O Si O O O O O O Si Si O O O Si O O Si Si O O Si O O O Si Si O O O Si O Si O Si O O O O O Si Si Si O O Si Si O Si O Si O Si O O O Si O O O Si O Hf Hf O O Hf O Hf Hf O O Hf O O Hf O O O O O Hf Hf Hf O O O O O O Hf O Hf O O O Hf O Hf O Hf Hf Hf O O Hf O O O O O O Hf O O O O O O O O Hf O O O Hf Hf O O Hf Hf O O Ba O O Lu O O Ba Ba Ba O O O Lu Ba Ba O O", "tags": "01110010100100101010101110010100001011001011010001100111001001001101110112221122112222222111111122212222122211122111112121111222112112212122211111111111111111111", "positions_angstrom": [[5.513, 0.102, 5.435], [9.455, 0.85, 9.757], [0.433, 5.744, 12.81], [4.439, 7.912, 10.589], [1.048, 9.253, 6.199], [4.401, 6.578, 8.324], [4.355, 3.569, 9.539], [0.268, 1.223, 5.394], [6.53, 1.259, 12.227], [9.171, 1.807, 7.38], [7.974, 6.078, 5.266], [7.339, 2.498, 12.92], [6.774, 4.021, 6.244], [9.333, 6.546, 8.008], [9.603, 9.99, 12.194], [2.059, 8.61, 8.513], [8.039, 9.033, 10.275], [5.366, 3.629, 8.326], [6.653, 6.839, 9.77], [2.837, 3.448, 8.886], [5.299, 7.55, 9.251], [8.251, 4.642, 6.045], [4.558, 4.736, 10.629], [8.209, 6.89, 11.934], [6.657, 3.896, 12.278], [6.03, 10.327, 8.45], [4.247, 4.987, 6.282], [6.132, 0.156, 10.001], [10.263, 1.562, 8.533], [1.434, 8.582, 10.011], [8.074, 7.434, 7.453], [4.642, 2.486, 6.027], [9.298, 1.867, 5.76], [9.106, 3.44, 5.323], [10.447, 9.076, 9.763], [2.879, 0.58, 5.934], [5.381, 1.021, 11.122], [1.561, 5.946, 11.716], [4.71, 0.629, 7.909], [7.489, 8.835, 5.339], [1.93, 0.76, 13.298], [4.408, 0.924, 6.319], [9.214, 6.646, 9.59], [2.469, 0.538, 11.814], [7.22, 0.104, 7.396], [5.137, 4.602, 12.179], [5.75, 8.758, 8.212], [9.016, 5.047, 7.434], [2.831, 7.26, 6.378], [1.99, 1.792, 10.845], [2.066, 9.592, 11.129], [1.318, 0.357, 6.315], [1.547, 7.996, 7.105], [1.693, 3.144, 10.004], [4.18, 3.891, 13.215], [1.554, 4.44, 10.973], [7.268, 7.373, 6.02], [4.265, 6.544, 6.702], [4.101, 0.435, 11.882], [5.257, 3.793, 6.713], [1.049, 0.831, 7.852], [4.306, 7.371, 12.146], [5.643, 7.14, 6.059], [7.098, 10.354, 5.784], [4.817, 2.31, 10.399], [1.368, 7.049, 10.532], [0.276, 7.023, 7.388], [9.378, 9.943, 10.636], [5.417, 6.188, 12.462], [0.281, 2.971, 9.212], [8.124, 0.929, 5.122], [8.007, 7.429, 10.473], [3.96, 4.956, 17.808], [0.578, 2.211, 22.989], [0.579, 7.466, 22.988], [5.831, 3.364, 23.411], [2.296, 8.266, 16.072], [5.675, 3.644, 17.946], [9.332, 8.616, 23.412], [9.329, 10.051, 21.884], [0.608, 1.216, 19.277], [7.878, 8.012, 18.237], [2.323, 8.614, 23.414], [7.578, 7.467, 22.992], [7.578, 0.962, 21.403], [4.078, 0.962, 21.401], [2.328, 4.8, 21.891], [5.829, 8.615, 23.42], [9.329, 6.173, 23.361], [5.828, 5.037, 19.736], [2.353, 2.27, 19.394], [2.531, 7.456, 19.083], [6.0, 9.242, 17.858], [2.169, 9.0, 17.814], [7.616, 1.37, 19.378], [9.173, 9.814, 15.836], [7.582, 3.688, 21.596], [4.078, 6.213, 21.406], [0.582, 6.204, 21.408], [9.319, 2.467, 19.504], [0.58, 3.679, 21.598], [4.078, 7.464, 22.992], [5.826, 0.924, 23.358], [2.327, 10.049, 21.882], [9.298, 5.402, 19.58], [0.578, 8.928, 21.589], [2.331, 6.171, 23.362], [5.83, 4.804, 21.886], [7.666, 10.516, 17.912], [4.023, 1.015, 19.258], [6.594, 6.516, 15.173], [5.828, 10.052, 21.888], [9.332, 4.802, 21.89], [7.413, 6.318, 19.156], [4.116, 2.278, 17.626], [0.208, 7.876, 18.212], [2.301, 3.582, 17.713], [5.856, 10.216, 19.7], [2.326, 3.361, 23.419], [9.316, 3.92, 15.86], [4.079, 3.687, 21.602], [0.491, 2.498, 17.634], [2.317, 5.007, 19.81], [4.04, 6.197, 19.339], [4.035, 9.944, 17.865], [9.327, 0.921, 23.356], [4.079, 8.935, 21.603], [0.578, 0.955, 21.404], [5.496, 7.379, 18.593], [9.41, 10.319, 19.704], [7.577, 6.214, 21.408], [0.699, 10.41, 17.684], [9.406, 9.331, 17.79], [9.329, 3.363, 23.416], [5.827, 6.173, 23.36], [0.701, 5.029, 17.756], [7.579, 2.218, 22.985], [0.741, 6.277, 19.271], [7.578, 8.936, 21.601], [2.327, 0.919, 23.354], [4.077, 2.214, 22.987], [9.443, 3.825, 17.819], [2.286, 10.283, 19.777], [5.538, 3.872, 16.011], [0.728, 9.008, 14.011], [8.898, 2.642, 12.675], [2.441, 3.548, 15.794], [7.336, 4.654, 15.404], [7.03, 2.359, 14.492], [7.486, 5.043, 17.661], [9.078, 4.538, 11.087], [3.998, 6.033, 15.18], [7.052, 8.429, 13.78], [6.116, 10.038, 15.983], [5.798, 2.269, 19.523], [2.919, 6.5, 12.412], [7.708, 0.9, 15.953], [4.217, 1.818, 14.873], [0.63, 3.257, 14.078], [4.483, 8.439, 13.278], [7.548, 2.509, 17.552]]}, "run_times": ["melt and quench of 2 cells with the learned potential PET-MAD, 64 runs (161 atoms): 1,954 to 5,116 s each on 4 vCPUs (AMD EPYC, Intel Xeon).", "r²SCAN relaxation, 128 runs (161 atoms): 110 to 1,022 s each on 16 vCPUs (AMD EPYC, Intel Xeon).", "HSE06 single point, 4 runs (161 atoms): 421 to 685 s each on 16 vCPUs (AMD EPYC, Intel Xeon)."]}